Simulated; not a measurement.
{"formula": "Ni5CuZn6", "space_group": "Cmmm", "property": "Bader charges", "method": {"name": "r²SCAN, with Bader's analysis of the density", "program": "our DFT code", "known_error": "In our tests on over 100 crystals, our DFT code's and VASP's mean charges of an element differed by 0.01 e in the median, and by about 0.3 e at most, in perchlorates, where our DFT code's match a calculation with all the electrons."}, "notes": ["A Bader charge is not an oxidation state: in a salt it's usually smaller, and in an alloy it also counts how the atoms share the space.", "Our own script averages the atoms' charges, and gives any maximum of the density on a bond between two like atoms of a non-metal or metalloid to those atoms.", "Electrons between the atoms, as in an electride, count as an atom's unless the density has a maximum there."], "values": {"mean_charges_e": {"Ni": -0.25, "Cu": -0.1, "Zn": 0.22}, "mean_basin_volumes_Å3": {"Ni": 12.2, "Cu": 11.9, "Zn": 11.3}}, "structure": {"cell": {"a": 4.125, "b": 12.38, "c": 5.503}, "sites": [["Ni", "2a", 0, 0, 0], ["Ni", "4i", 0, 0.3347, 0], ["Ni", "4j", 0, 0.3344, 0.5], ["Cu", "2d", 0, 0, 0.5], ["Zn", "4l", 0, 0.5, 0.2468], ["Zn", "8n", 0, 0.1686, 0.2483]], "relaxed_in": "r²SCAN", "starting_structure": "a calculated one from the Alexandria database"}, "ground_state": {"method": "r²SCAN", "program": "our DFT code", "energy_above_hull_meV_per_atom": 16, "magnetic_order": "none"}, "run_times": {"this_property": ["Our DFT code, r²SCAN single point with Bader charges (12 atoms, 576 k-points): 67 s on 4 vCPUs (AMD EPYC)."]}}